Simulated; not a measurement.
{"material": "KTaO₃/KTa₀.₇₅Nb₀.₂₅O₃ on KTa₀.₇₅Nb₀.₂₅O₃(001)", "family": "junctions of perovskite oxides", "design": {"substrate": "KTa0.75Nb0.25O3", "face": "001", "first": "KTaO3", "second": "KTa0.75Nb0.25O3"}, "junction": "KTaO₃/KTa₀.₇₅Nb₀.₂₅O₃ on KTa₀.₇₅Nb₀.₂₅O₃(001)", "structure": "perovskite", "substrate": "KTa₀.₇₅Nb₀.₂₅O₃", "face": "(001)", "method": {"program": "dft", "version": "0.2.0 for most permittivities and relaxations of superlattices", "settings": "PAW at 520 eV. Each layer is relaxed in r²SCAN as a strained bulk crystal. Its band edges are those of a dielectric-dependent hybrid, which is PBE0 with its share of exact exchange set once to the inverse of the layer's electronic permittivity in r²SCAN. r²SCAN adds the shifts from a finer k-mesh and from spin–orbit coupling. The potentials at the atoms of an r²SCAN superlattice line up the two layers, whose middles are held while the interfaces relax, and the barriers are the mean of its two interfaces'."}, "check_against_measurements": {"summary": "The barrier for holes was compared with five measured junctions (Schafranek et al., 2011; Treske et al., 2015; Baniecki et al., 2017; Kim et al., 2019; Hoffmann et al., 2026), which are too few for a verdict. Two of the five are photoemission values that their authors think 0.3 and 0.4 eV too small, and two more junctions were left out since laboratories disagree. Its mean error was 0.58 eV in a value, more than the measured values' mean size of 0.34 eV, and 0.43 eV in a change between two junctions, which beats predicting no change (0.73 eV) only through one of the five. Two barriers calculated as 1.1 eV were measured as 0.16 and 0.30 eV, and one calculated as −0.54 eV as 0.15 eV. HSE06, which hadn't been chosen beforehand, did better on the same five, with 0.37 eV in a value and 0.16 eV in a change. The barrier for electrons did worse than predicting no change, with a mean error of 1.2 eV on six junctions, whose values were derived from valence offsets and gaps, or from tunnelling fits that their authors call underestimates (Kim et al., 2017 and 2019; Cho et al., 2021). Alloys and the gaps are unchecked.", "properties": {"barrier for holes": {"bar": "missed, with too few cases, an error in a change of 0.43 eV, against a bar of 0.35 and 0.73 for predicting no change, and an error in a value of 0.58 eV, against a bar of 0.17", "least_change_taken_as_resolved": "0.75 eV"}}, "failed": {"barrier for electrons": "an error in a change of 0.83 eV, against a bar of 0.13 and 0.27 for predicting no change"}}, "warnings": "An alloy is one small ordered cell, the interfaces are undoped, and the atoms don't vibrate. Whether a layer could be grown, or would relax its strain, separate or take another structure, is untested. Each bulk layer keeps a centre of inversion, so a ferroelectric is calculated unpolarised. The superlattice's free planes can polarise. In five junctions with a titanate, barring their moves in the plane changed the r²SCAN line-up by up to 0.05 eV. Relaxed in the DFT code's r²SCAN, eleven alloys' lattice constants lay from 0.1% below to 0.8% above the interpolated ones, so an alloy's strains can be out by that much. Two B cations in equal amounts are in rock-salt order, whose gap may be far from a random alloy's. The layers share an AO plane at one interface and a BO₂ plane at the other, and the barriers are the mean of the two. Those planes leave no charge even where the cations' valences differ, so any electron gas is left out.", "definitions": "The barrier for electrons is the second layer's conduction edge less the first's, and that for holes is the first's valence edge less the second's. Of the four methods, the last is the result, and the only one that the check against measurements speaks of. The substrate only sets the lattice in the plane. Strain is positive under tension, against a lattice that in an alloy is interpolated linearly between calculated ones.", "barriers_from_the_first_layer_into_the_second_eV": {"r²SCAN": {"electrons": -0.321, "holes": -0.006}, "HSE06": {"electrons": -0.351, "holes": -0.005}, "dielectric-dependent hybrid": {"electrons": -0.367, "holes": -0.053}, "that hybrid with spin–orbit coupling": {"electrons": -0.269, "holes": -0.054}}, "calculated_alignment": "between straddling and staggered, as one barrier is under 0.1 eV", "layers": [{"material": "KTaO₃", "is_an_ordered_model_of_an_alloy": false, "strains_along_the_cell_vectors_in_the_plane_percent": [0.04, 0.04], "principal_strains_in_the_plane_percent": [0.04, 0.04], "strain_along_the_growth_percent": -0.01, "mean_bonds_A": {"Ta–O": 1.995}, "mean_B_O_B_angles_degrees": {"in the plane": 180.0, "across the plane": 180.0}, "electronic_permittivity_r2scan": 4.91, "share_of_exact_exchange": 0.204, "orbitals_of_the_edges_r2scan": {"valence": {"O 2p": 1.0}, "conduction": {"Ta 5d": 1.0}}, "gap_eV": {"r²SCAN": 2.624, "HSE06": 3.577, "dielectric-dependent hybrid": 3.919, "that hybrid with spin–orbit coupling": 3.772}, "structure_before_relaxing_A": {"symbols": ["O", "O", "O", "O", "O", "O", "O", "O", "O", "O", "O", "O", "Ta", "Ta", "Ta", "Ta", "K", "K", "K", "K"], "cell": [[5.645, 0.0, 0.0], [0.0, 5.645, 0.0], [0.0, 0.0, 7.978304]], "positions": [[1.270125, 1.552375, -0.199468], [4.092625, 1.270125, 0.199468], [1.552375, 4.374875, -0.199468], [4.374875, 4.092625, 0.199468], [0.282236, 0.0, 1.994576], [2.540264, 2.8225, 1.994576], [1.270125, 1.552375, 4.18862], [4.092625, 1.270125, 3.789684], [1.552375, 4.374875, 4.18862], [4.374875, 4.092625, 3.789684], [-0.282236, 0.0, 5.983728], [3.104736, 2.8225, 5.983728], [0.0, 0.0, 0.0], [2.8225, 2.8225, 0.0], [0.0, 0.0, 3.989152], [2.8225, 2.8225, 3.989152], [2.8225, 0.0, 1.994576], [0.0, 2.8225, 1.994576], [2.8225, 0.0, 5.983728], [0.0, 2.8225, 5.983728]]}, "structure_after_relaxing_A": {"symbols": ["O", "O", "O", "O", "O", "O", "O", "O", "O", "O", "O", "O", "Ta", "Ta", "Ta", "Ta", "K", "K", "K", "K"], "cell": [[5.645, 0.0, 0.0], [0.0, 5.645, 0.0], [0.0, 0.0, 7.979301]], "positions": [[1.411247, 1.411259, 7.979275], [4.233747, 1.411241, 2.6e-05], [1.411253, 4.233759, 7.979275], [4.233753, 4.233741, 2.6e-05], [4.2e-05, 1e-06, 1.994825], [2.822458, 2.822501, 1.994825], [1.411247, 1.411259, 3.989677], [4.233747, 1.411241, 3.989625], [1.411253, 4.233759, 3.989677], [4.233753, 4.233741, 3.989625], [5.644958, -1e-06, 5.984476], [2.822542, 2.822499, 5.984476], [-0.0, -0.0, 0.0], [2.8225, 2.8225, 0.0], [-0.0, -0.0, 3.989651], [2.8225, 2.8225, 3.989651], [2.822514, 1e-06, 1.994825], [-1.4e-05, 2.822501, 1.994825], [2.822486, -1e-06, 5.984476], [1.4e-05, 2.822499, 5.984476]]}}, {"material": "KTa₀.₇₅Nb₀.₂₅O₃", "is_an_ordered_model_of_an_alloy": true, "strains_along_the_cell_vectors_in_the_plane_percent": [0.0, 0.0], "principal_strains_in_the_plane_percent": [0.0, 0.0], "strain_along_the_growth_percent": -0.0, "mean_bonds_A": {"Ta–O": 1.995, "Nb–O": 1.997}, "mean_B_O_B_angles_degrees": {"in the plane": 180.0, "across the plane": 180.0}, "electronic_permittivity_r2scan": 5.11, "share_of_exact_exchange": 0.196, "orbitals_of_the_edges_r2scan": {"valence": {"O 2p": 1.0}, "conduction": {"Ta 5d": 0.439, "Nb 4d": 0.555}}, "gap_eV": {"r²SCAN": 2.296, "HSE06": 3.22, "dielectric-dependent hybrid": 3.5, "that hybrid with spin–orbit coupling": 3.45}, "structure_before_relaxing_A": {"symbols": ["O", "O", "O", "O", "O", "O", "O", "O", "O", "O", "O", "O", "Ta", "Ta", "Ta", "Nb", "K", "K", "K", "K"], "cell": [[5.645, 0.0, 0.0], [0.0, 5.645, 0.0], [0.0, 0.0, 7.983]], "positions": [[1.270125, 1.552375, -0.199581], [4.092625, 1.270125, 0.199581], [1.552375, 4.374875, -0.199581], [4.374875, 4.092625, 0.199581], [0.282242, 0.0, 1.99575], [2.540258, 2.8225, 1.99575], [1.270125, 1.552375, 4.191081], [4.092625, 1.270125, 3.791919], [1.552375, 4.374875, 4.191081], [4.374875, 4.092625, 3.791919], [-0.282242, 0.0, 5.98725], [3.104742, 2.8225, 5.98725], [0.0, 0.0, 0.0], [2.8225, 2.8225, 0.0], [0.0, 0.0, 3.9915], [2.8225, 2.8225, 3.9915], [2.8225, 0.0, 1.99575], [0.0, 2.8225, 1.99575], [2.8225, 0.0, 5.98725], [0.0, 2.8225, 5.98725]]}, "structure_after_relaxing_A": {"symbols": ["O", "O", "O", "O", "O", "O", "O", "O", "O", "O", "O", "O", "Ta", "Ta", "Ta", "Nb", "K", "K", "K", "K"], "cell": [[5.645, 0.0, 0.0], [0.0, 5.645, 0.0], [8.2e-05, 0.000202, 7.982771]], "positions": [[1.411265, 1.411433, 7.982654], [4.23375, 1.41106, 0.000147], [1.411332, 4.234142, 7.982624], [4.233817, 4.233769, 0.000117], [0.000167, -7.1e-05, 1.995655], [2.822331, 2.822448, 1.99424], [1.410139, 1.410206, 3.991533], [4.235041, 1.410151, 3.991252], [1.41004, 4.235051, 3.991519], [4.234943, 4.234996, 3.991238], [5.644915, 0.000273, 5.987116], [2.82275, 2.822755, 5.988531], [0.0, 0.0, 0.0], [2.8225, 2.8225, 0.0], [4.1e-05, 0.000101, 3.991386], [2.822541, 2.822601, 3.991386], [2.822458, -5.5e-05, 1.998887], [-1.6e-05, 2.822466, 1.998804], [2.822624, 0.000258, 5.983884], [9.8e-05, 2.822736, 5.983967]]}}], "superlattice": {"thicknesses_A": {"KTa₀.₇₅Nb₀.₂₅O₃": 22.0, "KTaO₃": 25.9}, "atoms_held": [1, 3, 6, 8, 11, 14, 17, 20, 23, 26, 29, 31, 34, 36, 39, 42, 45, 48, 51, 53, 56, 59, 63, 66, 70, 73, 76, 79, 82, 85, 89, 92, 95, 98, 102, 105, 108, 111, 115, 118], "structure_before_relaxing_A": {"symbols": ["O", "O", "O", "O", "O", "O", "O", "O", "O", "O", "O", "O", "O", "O", "O", "O", "O", "O", "O", "O", "O", "O", "O", "O", "O", "O", "O", "O", "O", "O", "O", "O", "O", "Ta", "Ta", "Ta", "Ta", "Ta", "Ta", "Ta", "Ta", "Nb", "Nb", "Nb", "K", "K", "K", "K", "K", "K", "K", "K", "K", "K", "K", "O", "O", "O", "O", "O", "O", "O", "O", "O", "O", "O", "O", "O", "O", "O", "O", "O", "O", "O", "O", "O", "O", "O", "O", "O", "O", "O", "O", "O", "O", "O", "O", "O", "O", "O", "O", "O", "O", "O", "Ta", "Ta", "Ta", "Ta", "Ta", "Ta", "Ta", "Ta", "Ta", "Ta", "Ta", "Ta", "Ta", "K", "K", "K", "K", "K", "K", "K", "K", "K", "K", "K", "K", "K"], "cell": [[5.645, 0.0, 0.0], [0.0, 5.645, 0.0], [0.000226, 0.000556, 47.885348]], "positions": [[1.411409, 1.411786, 47.885231], [1.411265, 1.411433, 7.982654], [1.411347, 1.411635, 15.965425], [4.233832, 1.411262, 7.982918], [4.233914, 1.411464, 15.965689], [1.411476, 4.234495, 47.885201], [1.411332, 4.234142, 7.982624], [1.411414, 4.234344, 15.965395], [4.233899, 4.233971, 7.982888], [4.233981, 4.234173, 15.965659], [0.000167, 5.644929, 1.995655], [0.000249, 0.000131, 9.978426], [0.000331, 0.000333, 17.961197], [2.822331, 2.822448, 1.99424], [2.822413, 2.82265, 9.977011], [2.822495, 2.822852, 17.959782], [1.410139, 1.410206, 3.991533], [1.410221, 1.410408, 11.974304], [1.410303, 1.41061, 19.957075], [4.235041, 1.410151, 3.991252], [4.235123, 1.410353, 11.974023], [4.235205, 1.410555, 19.956794], [1.41004, 4.235051, 3.991519], [1.410122, 4.235253, 11.97429], [1.410204, 4.235455, 19.957061], [4.234943, 4.234996, 3.991238], [4.235025, 4.235198, 11.974009], [4.235107, 4.2354, 19.95678], [5.644915, 0.000273, 5.987116], [5.644997, 0.000475, 13.969887], [2.82275, 2.822755, 5.988531], [2.822832, 2.822957, 13.971302], [2.822914, 2.823159, 21.954073], [0.0, -0.0, -0.0], [8.2e-05, 0.000202, 7.982771], [0.000164, 0.000404, 15.965542], [2.822582, 2.822702, 7.982771], [2.822664, 2.822904, 15.965542], [4.1e-05, 0.000101, 3.991386], [0.000123, 0.000303, 11.974157], [0.000205, 0.000505, 19.956928], [2.822541, 2.822601, 3.991386], [2.822623, 2.822803, 11.974157], [2.822705, 2.823005, 19.956928], [2.822458, 5.644945, 1.998887], [2.82254, 0.000147, 9.981658], [2.822622, 0.000349, 17.964429], [5.644984, 2.822466, 1.998804], [6.6e-05, 2.822668, 9.981575], [0.000148, 2.82287, 17.964346], [2.822624, 0.000258, 5.983884], [2.822706, 0.00046, 13.966655], [9.8e-05, 2.822736, 5.983967], [0.00018, 2.822938, 13.966738], [0.000262, 2.82314, 21.949509], [1.411472, 1.411814, 23.947419], [1.411472, 1.411814, 31.92672], [1.411472, 1.411814, 39.906021], [4.233972, 1.411796, 23.947471], [4.233972, 1.411796, 31.926772], [4.233972, 1.411796, 39.906073], [4.233747, 1.411241, 2.6e-05], [1.411478, 4.234314, 23.947419], [1.411478, 4.234314, 31.92672], [1.411478, 4.234314, 39.906021], [4.233978, 4.234296, 23.947471], [4.233978, 4.234296, 31.926772], [4.233978, 4.234296, 39.906073], [4.233753, 4.233741, 2.6e-05], [0.000267, 0.000556, 25.94227], [0.000267, 0.000556, 33.921571], [0.000267, 0.000556, 41.900872], [2.822683, 2.823056, 25.94227], [2.822683, 2.823056, 33.921571], [2.822683, 2.823056, 41.900872], [1.411472, 1.411814, 27.937122], [1.411472, 1.411814, 35.916423], [1.411472, 1.411814, 43.895724], [4.233972, 1.411796, 27.93707], [4.233972, 1.411796, 35.916371], [4.233972, 1.411796, 43.895672], [1.411478, 4.234314, 27.937122], [1.411478, 4.234314, 35.916423], [1.411478, 4.234314, 43.895724], [4.233978, 4.234296, 27.93707], [4.233978, 4.234296, 35.916371], [4.233978, 4.234296, 43.895672], [0.000183, 0.000554, 21.95262], [0.000183, 0.000554, 29.931921], [0.000183, 0.000554, 37.911222], [5.645184, 0.000554, 45.890523], [2.822768, 2.823054, 29.931921], [2.822768, 2.823054, 37.911222], [2.822768, 2.823054, 45.890523], [0.000225, 0.000555, 23.947445], [0.000225, 0.000555, 31.926746], [0.000225, 0.000555, 39.906047], [2.822726, 2.823055, 23.947445], [2.822725, 2.823055, 31.926746], [2.822726, 2.823055, 39.906047], [2.8225, 2.8225, -0.0], [0.000225, 0.000555, 27.937096], [0.000225, 0.000555, 35.916397], [0.000225, 0.000555, 43.895698], [2.822725, 2.823055, 27.937096], [2.822726, 2.823055, 35.916397], [2.822725, 2.823055, 43.895698], [2.82274, 0.000556, 25.94227], [2.82274, 0.000556, 33.921571], [2.82274, 0.000556, 41.900872], [0.000212, 2.823056, 25.94227], [0.000212, 2.823056, 33.921571], [0.000212, 2.823056, 41.900872], [2.822712, 0.000554, 21.95262], [2.822712, 0.000554, 29.931921], [2.822712, 0.000554, 37.911222], [2.822712, 0.000554, 45.890523], [0.000239, 2.823054, 29.931921], [0.000239, 2.823054, 37.911222], [0.000239, 2.823054, 45.890523]]}, "structure_after_relaxing_A": {"symbols": ["O", "O", "O", "O", "O", "O", "O", "O", "O", "O", "O", "O", "O", "O", "O", "O", "O", "O", "O", "O", "O", "O", "O", "O", "O", "O", "O", "O", "O", "O", "O", "O", "O", "Ta", "Ta", "Ta", "Ta", "Ta", "Ta", "Ta", "Ta", "Nb", "Nb", "Nb", "K", "K", "K", "K", "K", "K", "K", "K", "K", "K", "K", "O", "O", "O", "O", "O", "O", "O", "O", "O", "O", "O", "O", "O", "O", "O", "O", "O", "O", "O", "O", "O", "O", "O", "O", "O", "O", "O", "O", "O", "O", "O", "O", "O", "O", "O", "O", "O", "O", "O", "Ta", "Ta", "Ta", "Ta", "Ta", "Ta", "Ta", "Ta", "Ta", "Ta", "Ta", "Ta", "Ta", "K", "K", "K", "K", "K", "K", "K", "K", "K", "K", "K", "K", "K"], "cell": [[5.645, 0.0, 0.0], [0.0, 5.645, 0.0], [0.000226, 0.000556, 47.885348]], "positions": [[1.411383, 1.4118, 47.885523], [1.411265, 1.411433, 7.982654], [1.411309, 1.411666, 15.965405], [4.233832, 1.411262, 7.982918], [4.233952, 1.411495, 15.965669], [1.41145, 4.234481, 47.885493], [1.411332, 4.234142, 7.982624], [1.411376, 4.234313, 15.965375], [4.233899, 4.233971, 7.982888], [4.234019, 4.234142, 15.965639], [0.000167, 5.644929, 1.996137], [0.000249, 0.000131, 9.978426], [0.000331, 0.000333, 17.960957], [2.822331, 2.822448, 1.993078], [2.822413, 2.82265, 9.977011], [2.822495, 2.822852, 17.95994], [1.410272, 1.410301, 3.99151], [1.410221, 1.410408, 11.974304], [1.410363, 1.41078, 19.95699], [4.234908, 1.410246, 3.991229], [4.235123, 1.410353, 11.974023], [4.235145, 1.410725, 19.956709], [1.410173, 4.234956, 3.991496], [1.410122, 4.235253, 11.97429], [1.410264, 4.235285, 19.956976], [4.23481, 4.234901, 3.991215], [4.235025, 4.235198, 11.974009], [4.235047, 4.23523, 19.956695], [5.644915, 0.000273, 5.987199], [5.644997, 0.000475, 13.969887], [2.82275, 2.822755, 5.988304], [2.822832, 2.822957, 13.971302], [2.822914, 2.823159, 21.955048], [0.0, 0.0, 0.00056], [8.2e-05, 0.000202, 7.982771], [0.000164, 0.000404, 15.965441], [2.822582, 2.822702, 7.982771], [2.822664, 2.822904, 15.965586], [4.1e-05, 0.000101, 3.991546], [0.000123, 0.000303, 11.974157], [0.000205, 0.000505, 19.956523], [2.822541, 2.822601, 3.990894], [2.822623, 2.822803, 11.974157], [2.822705, 2.823005, 19.957144], [2.822458, 5.644945, 1.999111], [2.82254, 0.000147, 9.981658], [2.822622, 0.000349, 17.9644], [5.644984, 2.822466, 1.99911], [6.6e-05, 2.822668, 9.981575], [0.000148, 2.82287, 17.96439], [2.822624, 0.000258, 5.983816], [2.822706, 0.00046, 13.966655], [9.8e-05, 2.822736, 5.983834], [0.00018, 2.822938, 13.966738], [0.000262, 2.82314, 21.94907], [1.411496, 1.411707, 23.947312], [1.411472, 1.411814, 31.92672], [1.411466, 1.411809, 39.905969], [4.233948, 1.411689, 23.947364], [4.233972, 1.411796, 31.926772], [4.233978, 1.411791, 39.906021], [4.233773, 1.411255, 0.000318], [1.411502, 4.234421, 23.947312], [1.411478, 4.234314, 31.92672], [1.411472, 4.234319, 39.905969], [4.233954, 4.234403, 23.947364], [4.233978, 4.234296, 31.926772], [4.233984, 4.234301, 39.906021], [4.233779, 4.233727, 0.000318], [0.000267, 0.000556, 25.942008], [0.000267, 0.000556, 33.921571], [0.000267, 0.000556, 41.900955], [2.822683, 2.823056, 25.943557], [2.822683, 2.823056, 33.921571], [2.822683, 2.823056, 41.900586], [1.41144, 1.411783, 27.937316], [1.411472, 1.411814, 35.916423], [1.411443, 1.411785, 43.895612], [4.234004, 1.411765, 27.937264], [4.233972, 1.411796, 35.916371], [4.234001, 1.411767, 43.89556], [1.411446, 4.234345, 27.937316], [1.411478, 4.234314, 35.916423], [1.411449, 4.234343, 43.895612], [4.23401, 4.234327, 27.937264], [4.233978, 4.234296, 35.916371], [4.234007, 4.234325, 43.89556], [0.000183, 0.000554, 21.951988], [0.000183, 0.000554, 29.931913], [0.000183, 0.000554, 37.911222], [5.645184, 0.000554, 45.890986], [2.822768, 2.823054, 29.932197], [2.822768, 2.823054, 37.911222], [2.822768, 2.823054, 45.88943], [0.000225, 0.000555, 23.947114], [0.000225, 0.000555, 31.926746], [0.000225, 0.000555, 39.906069], [2.822726, 2.823055, 23.948875], [2.822725, 2.823055, 31.926746], [2.822726, 2.823055, 39.905932], [2.8225, 2.8225, -0.001221], [0.000225, 0.000555, 27.937076], [0.000225, 0.000555, 35.916397], [0.000225, 0.000555, 43.895838], [2.822725, 2.823055, 27.93766], [2.822726, 2.823055, 35.916397], [2.822725, 2.823055, 43.895205], [2.82274, 0.000556, 25.94228], [2.82274, 0.000556, 33.921571], [2.82274, 0.000556, 41.900802], [0.000212, 2.823056, 25.942261], [0.000212, 2.823056, 33.921571], [0.000212, 2.823056, 41.900801], [2.822712, 0.000554, 21.950166], [2.822712, 0.000554, 29.93202], [2.822712, 0.000554, 37.911222], [2.822712, 0.000554, 45.890643], [0.000239, 2.823054, 29.93202], [0.000239, 2.823054, 37.911222], [0.000239, 2.823054, 45.890629]]}}, "run_times": ["r²SCAN relaxation of a strained layer in the DFT code, 4 runs (20 atoms): 24 to 41 s each on 16 vCPUs (AMD EPYC, Intel Xeon).", "r²SCAN bands and permittivity of a strained layer in the DFT code, 2 runs (20 atoms): 68 to 69 s each on 16 vCPUs (AMD EPYC, Intel Xeon).", "r²SCAN, HSE06, dielectric-dependent hybrid and spin–orbit levels of a strained layer in the DFT code, 2 runs (20 atoms): 64 to 131 s each on 16 vCPUs (AMD EPYC).", "r²SCAN relaxation of the superlattice (120 atoms): 185 s on 16 vCPUs (Intel Xeon)."]}